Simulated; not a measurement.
{"what": "the Zr 3d, Hf 4f and O 1s XPS lines at a defect", "defect": "a vacancy of O", "place": "4.5 Å into the orthorhombic Hf₀.₅Zr₀.₅O₂ from interface 1, orthorhombic Hf₀.₅Zr₀.₅O₂(100) under amorphous SiO₂", "stack": "orthorhombic Hf₀.₅Zr₀.₅O₂(100) on amorphous SiO₂", "series": ["XPS lines: the O vacancy in a stack of orthorhombic Hf₀.₅Zr₀.₅O₂(100) on amorphous SiO₂, by its depth at interface 1, orthorhombic Hf₀.₅Zr₀.₅O₂(100) under amorphous SiO₂"], "model": "The clean cell has 261 atoms and is 11.3 × 11.3 Å in the plane. It repeats 13 Å of orthorhombic Hf₀.₅Zr₀.₅O₂ and 13 Å of amorphous SiO₂, with no vacuum. The periodic stack has 13 Å of orthorhombic Hf₀.₅Zr₀.₅O₂(100), at its own lattice, and 13 Å of amorphous SiO₂, with two abrupt interfaces and no hydrogen. The crystal's longest axis is normal to the interfaces, so it is polarised along them, and not across them. The glass was melted and quenched between the crystal's faces, with springs to keep the crystal whole, on the learned potential NEP89, and then annealed on the learned potential PET-MAD, while a restraint kept the layers from polarising along the normal. This one was chosen from 8 that r²SCAN relaxed, by their energies, gaps, built-in fields and odd coordinations. It was made with Hf, of which Zr then replaced half, in an ordered pattern. r²SCAN aged it by keeping whichever of 252 local disturbances lowered it, and relaxed its atoms and its period. It is one model of many possible local structures.", "method": "XPS binding energies by ΔSCF in VASP 6.6.1, with plane waves to 420 eV and PAW potentials, in the screened hybrid HSE06, the meta-GGA r²SCAN and the GGA PBEsol, each self-consistent. A binding energy is the total energy with one core electron taken from one atom, less the ground state's, with the atoms held. The valence electrons relax about the hole. The hole is spherical and has no spin, and the other core electrons are frozen, so there are no multiplets, spin–orbit splittings, satellites or widths. The structures were relaxed beforehand in our DFT code's HSE06. The runs have the one k-point (¼, ¼, ¼). The electron leaves the cell, and the hole's periodic images are removed by this study's own solution of Komsa and Pasquarello's model, with the layers' calculated optical permittivities. That leaves a lone hole at its nearest interface, with the thick layer on each side going on for ever, and with any layer of under 8.5 Å between them as it is. No layer has free carriers. The defect has the lowest form that a search found near its site, from starts that were built by rule or proposed by learned potentials. It's named as it was built, and its bonds show what it became. Only a few of the added and near atoms have a hole. Most near ones were picked for a bond to an added atom or for the largest change of their potential in our DFT code, so they aren't typical. Each charge has the spin that a search for lower electronic states found in our DFT code, and keeps it with the hole. Of the charges that stayed at the defect, those given are up to three that HSE06 has lowest as the Fermi level crosses the gap of orthorhombic Hf₀.₅Zr₀.₅O₂, with the one at its top, and the neutral one of a bare O vacancy. None under −4 was tried, and those over +4 only for some impurities and added protons. The defect's own images are removed by that model too, with static permittivities, and its cell is lined up with the clean stack at the far atoms. The PAW files are Hf_sv_GW, O, Si_GW and Zr_sv. VASP's warning from BRMIX comes once, as a charged cell's run starts from neutral atoms' densities, and is harmless there. Where mixing didn't settle, a run went on by direct minimisation, and any error from FEXCP is that first try's.", "known_errors": "Against measurements, this study's HSE06 values (r²SCAN's at metals) were off on average by 0.32 eV (28.4%) in 55 shifts of atoms at interfaces or defects (with the right sign in 50 of the 51 of 0.3 eV or more), 0.33 eV (12.1%) in 16 shifts between layers (with the right sign in 16 of the 16 of 0.3 eV or more) and 0.42 eV (42% of a typical shift of 1 eV) in 38 lines counted from another element's or from a metal's Fermi level. Our marks are 25% with nine right signs in ten for each of the first two groups, and 0.5 eV for the third. By those, the first misses. Without GeO₂'s values, whose miss led us to change Ge's PAW file, the first group was 0.29 eV (26.6%) off, and the first misses. 49 more measured values have no calculated one. A measured peak's assignment to a bonding is itself often inferred, and some were measured on another shell, as Ga's and Ge's 3d. Of the shifts in the first two groups, O's 12 were 0.50 eV (32.1%) off. As a test of the frozen core, HSE06's shifts between gas molecules were set against all-electron ΔSCF in PySCF: Zr 3d was, in one shift, 0.09 eV (4%) too large; Hf 4f was, on average over 3 shifts, 0.29 eV (21%) too large; O 1s was, on average over 15 shifts, 0.02 eV (1%) off. In r²SCAN, a cell of twice the area moved six shifts in three clean stacks by up to 0.04 eV (4% of a shift of 1 eV), and a 4 × 4 mesh of k-points by up to 0.01. A shift between two layers includes this model's interface dipole. Its error can only be judged from the band offsets, which have the functional's own error too. Over this study's defects the size checks average 0.02, 0.03 and 0.07 eV at charges 0, ±1 and ±2 (about 9, 3 and 6% of the initial-state changes), though far-reaching forms have none. At ±3 and ±4, where few have one, the correction for the defect's images averages 0.4 eV (25%). No higher charge has one, so those are the least sure. ", "notes": ["In HSE06, r²SCAN and PBEsol the hole on Zr35 in charge +1 moves the unpaired electrons among the defect's atoms, which is counted in its screening, though sudden photoemission need not do that.", "In r²SCAN and PBEsol the hole on Hf37 in charge +1 moves the unpaired electrons among the defect's atoms, which is counted in its screening, though sudden photoemission need not do that.", "An unpaired electron splits the lines of the atoms that it lies on, and the values are of the mean."], "conventions": "A shift is positive where the binding energy is higher, and counts from a layer's mean line in the clean stack: Zr 3d, Hf 4f and O 1s from that of the orthorhombic Hf₀.₅Zr₀.₅O₂. A mean line is that of the layer's regular inner atoms, with their mean initial state and the mean screening of up to three of them. A shift's initial-state part is that of the core's Kohn–Sham level in the ground state, and its final-state part is the rest, which comes from how the hole is screened. Each binding energy is calculated as a difference from the same line in a gas, and put on an absolute scale by the measured O 1s at 539.9 eV in H₂O (as given in Huang, J. Chem. Theory Comput., 20, 7990, 2024). A shift uses no measured value. The valence edge of orthorhombic Hf₀.₅Zr₀.₅O₂ is its bulk's, at the layer's middle in the clean stack, in each functional's own bands, and a crystal's includes spin–orbit coupling. Its distance from this cell's last filled level is our DFT code's, with r²SCAN's for PBEsol. A measurement from the Fermi level is higher by that level's height over the edge. An IAO charge is an atom's charge in our DFT code's intrinsic atomic orbitals, in HSE06, without the hole. Atoms keep their numbers in the clean stack. A depth counts from the plane that divides two layers, which an interface's own atoms can lie on either side of. Interface 1 is orthorhombic Hf₀.₅Zr₀.₅O₂(100) under amorphous SiO₂. Interface 2 is orthorhombic Hf₀.₅Zr₀.₅O₂(100) over amorphous SiO₂. Added atoms follow the last. A change is an atom's binding energy with the defect, less its own in the clean stack. Places in Å count from the defect's centre, with z across the layers. A size check is what a cell of twice the area, relaxed again, would add to a line's initial-state part, going by the potential at that atom in our DFT code's HSE06. The values don't include it.", "mean_lines_of_the_clean_stack": [{"line": "Hf 4f", "layer": "orthorhombic Hf₀.₅Zr₀.₅O₂", "inner_atoms": 15, "of_which_a_hole_counts_in_the_mean": 3, "shift_eV": "the zero", "Hf 4f binding energy from the valence edge of orthorhombic Hf₀.₅Zr₀.₅O₂, less that of gaseous HfF₄ from the vacuum, eV": {"HSE06": -11.66, "r²SCAN": -10.88, "PBEsol": -10.62}, "standard_deviation_of_their_initial_state_shifts_in_PBEsol_eV": 0.1, "slope_of_the_layer's_initial_state_shifts_along_z_in_PBEsol_eV_per_nm": 0.14, "part of the line that is screening by the other layers, in the continuum model, eV": 0.06}, {"line": "Zr 3d", "layer": "orthorhombic Hf₀.₅Zr₀.₅O₂", "inner_atoms": 15, "of_which_a_hole_counts_in_the_mean": 3, "shift_eV": "the zero", "Zr 3d binding energy from the valence edge of orthorhombic Hf₀.₅Zr₀.₅O₂, less that of gaseous ZrF₄ from the vacuum, eV": {"HSE06": -11.93, "r²SCAN": -11.14, "PBEsol": -10.85}, "standard_deviation_of_their_initial_state_shifts_in_PBEsol_eV": 0.07, "slope_of_the_layer's_initial_state_shifts_along_z_in_PBEsol_eV_per_nm": 0.14, "part of the line that is screening by the other layers, in the continuum model, eV": 0.05}, {"line": "O 1s", "layer": "orthorhombic Hf₀.₅Zr₀.₅O₂", "inner_atoms": 46, "of_which_a_hole_counts_in_the_mean": 3, "shift_eV": "the zero", "O 1s binding energy from the valence edge of orthorhombic Hf₀.₅Zr₀.₅O₂, eV": {"HSE06": 527.29, "r²SCAN": 527.99, "PBEsol": 528.4}, "standard_deviation_of_their_initial_state_shifts_in_PBEsol_eV": 0.2, "slope_of_the_layer's_initial_state_shifts_along_z_in_PBEsol_eV_per_nm": 0.14, "part of the line that is screening by the other layers, in the continuum model, eV": 0.05}, {"line": "O 1s", "layer": "amorphous SiO₂", "inner_atoms": 40, "of_which_a_hole_counts_in_the_mean": 3, "shift_eV": {"HSE06": 1.84, "r²SCAN": 1.93, "PBEsol": 1.84}, "O 1s binding energy from the valence edge of orthorhombic Hf₀.₅Zr₀.₅O₂, eV": {"HSE06": 529.13, "r²SCAN": 529.92, "PBEsol": 530.24}, "standard_deviation_of_their_initial_state_shifts_in_PBEsol_eV": 0.16, "slope_of_the_layer's_initial_state_shifts_along_z_in_PBEsol_eV_per_nm": -0.28, "part of the line that is screening by the other layers, in the continuum model, eV": -0.11}], "the_same_atoms_in_the_clean_stack": [{"atom": "Zr35", "place": "4.0 Å into the orthorhombic Hf₀.₅Zr₀.₅O₂ from interface 1", "bonds_angstrom": {"O92": 2.075, "O103": 2.076, "O83": 2.113, "O71": 2.134, "O58": 2.159, "O119": 2.303, "O63": 2.308}, "iao_charge": 1.61, "Zr 3d shift, eV": {"HSE06": 0.04, "r²SCAN": 0.04, "PBEsol": 0.04}, "parts_of_PBEsol's_shift_eV": {"initial_state": 0.04, "final_state": 0.0}}, {"atom": "Hf37", "place": "3.6 Å into the orthorhombic Hf₀.₅Zr₀.₅O₂ from interface 1", "bonds_angstrom": {"O83": 2.07, "O98": 2.11, "O80": 2.11, "O107": 2.164, "O121": 2.19, "O118": 2.206, "O66": 2.243}, "iao_charge": 1.55, "Hf 4f shift, eV": {"HSE06": 0.16, "r²SCAN": 0.16, "PBEsol": 0.15}, "parts_of_PBEsol's_shift_eV": {"initial_state": 0.13, "final_state": 0.02}}, {"atom": "O103", "place": "2.9 Å into the orthorhombic Hf₀.₅Zr₀.₅O₂ from interface 1", "bonds_angstrom": {"Hf40": 2.052, "Zr35": 2.076, "Zr44": 2.11, "Hf46": 2.643}, "iao_charge": -0.77, "O 1s shift, eV": {"HSE06": 0.11, "r²SCAN": 0.1, "PBEsol": 0.11}, "parts_of_PBEsol's_shift_eV": {"initial_state": 0.02, "final_state": 0.09}}, {"atom": "O63", "place": "5.4 Å into the orthorhombic Hf₀.₅Zr₀.₅O₂ from interface 1", "bonds_angstrom": {"Hf26": 2.082, "Zr24": 2.084, "Hf40": 2.295, "Zr35": 2.308}, "iao_charge": -0.78, "O 1s shift, eV": {"HSE06": 0.17, "r²SCAN": 0.16, "PBEsol": 0.17}, "parts_of_PBEsol's_shift_eV": {"initial_state": 0.14, "final_state": 0.03}}], "with_the_defect": [{"charge": "+2", "net_spin_moment_mu_B": 0, "Fermi levels at which our DFT code's HSE06 has it lowest of the charges that stayed at the defect, in eV over the valence edge of orthorhombic Hf₀.₅Zr₀.₅O₂ where that layer comes nearest, in a gap of 5.57 eV": [0.0, 3.99], "place": "4.5 Å into the orthorhombic Hf₀.₅Zr₀.₅O₂ from interface 1", "new_bonds_angstrom": {"Zr31–O130": 2.5, "Zr42–O199": 2.3}, "broken_bonds_angstrom": {"Zr42–O98": 3.39}, "atoms_with_a_hole": [{"atom": "Zr35", "which": "2.3 Å from the defect's centre", "place": "4.0 Å into the orthorhombic Hf₀.₅Zr₀.₅O₂ from interface 1", "bonds_angstrom": {"O71": 2.036, "O92": 2.061, "O103": 2.065, "O58": 2.109, "O119": 2.128, "O63": 2.257}, "iao_charge": 1.6, "Zr 3d shift, eV": {"HSE06": 0.44, "r²SCAN": 0.4, "PBEsol": 0.36}, "parts_of_PBEsol's_shift_eV": {"initial_state": 0.39, "final_state": -0.03}, "change_eV": {"HSE06": 0.4, "r²SCAN": 0.36, "PBEsol": 0.33}, "parts_of_PBEsol's_change_eV": {"initial_state": 0.35, "final_state": -0.02}, "size_check_eV": 0.05}, {"atom": "Hf37", "which": "2.4 Å from the defect's centre", "place": "3.4 Å into the orthorhombic Hf₀.₅Zr₀.₅O₂ from interface 1", "bonds_angstrom": {"O118": 1.995, "O98": 2.008, "O80": 2.094, "O107": 2.132, "O66": 2.166, "O121": 2.185}, "iao_charge": 1.5, "Hf 4f shift, eV": {"HSE06": 0.19, "r²SCAN": 0.16, "PBEsol": 0.14}, "parts_of_PBEsol's_shift_eV": {"initial_state": 0.09, "final_state": 0.05}, "change_eV": {"HSE06": 0.02, "r²SCAN": 0.0, "PBEsol": -0.01}, "parts_of_PBEsol's_change_eV": {"initial_state": -0.04, "final_state": 0.03}, "size_check_eV": 0.05}, {"atom": "O103", "which": "2.7 Å from the defect's centre", "place": "2.9 Å into the orthorhombic Hf₀.₅Zr₀.₅O₂ from interface 1", "bonds_angstrom": {"Zr35": 2.065, "Hf40": 2.108, "Zr44": 2.219, "Hf46": 2.38}, "iao_charge": -0.79, "O 1s shift, eV": {"HSE06": 0.71, "r²SCAN": 0.66, "PBEsol": 0.62}, "parts_of_PBEsol's_shift_eV": {"initial_state": 0.55, "final_state": 0.07}, "change_eV": {"HSE06": 0.6, "r²SCAN": 0.56, "PBEsol": 0.51}, "parts_of_PBEsol's_change_eV": {"initial_state": 0.53, "final_state": -0.02}, "size_check_eV": 0.02}, {"atom": "O63", "which": "2.3 Å from the defect's centre", "place": "5.4 Å into the orthorhombic Hf₀.₅Zr₀.₅O₂ from interface 1", "bonds_angstrom": {"Hf26": 2.073, "Zr24": 2.215, "Zr35": 2.257, "Hf40": 2.391}, "iao_charge": -0.82, "O 1s shift, eV": {"HSE06": 0.66, "r²SCAN": 0.62, "PBEsol": 0.57}, "parts_of_PBEsol's_shift_eV": {"initial_state": 0.64, "final_state": -0.07}, "change_eV": {"HSE06": 0.49, "r²SCAN": 0.46, "PBEsol": 0.4}, "parts_of_PBEsol's_change_eV": {"initial_state": 0.5, "final_state": -0.1}, "size_check_eV": -0.03}], "near_atoms_angstrom": {"O98": [-0.92, -1.42, 1.17], "Zr35": [1.9, 1.23, 0.59], "O63": [2.13, -0.54, -0.8], "Hf37": [-2.08, 0.22, 1.13], "Hf26": [0.64, -1.34, -2.0], "O59": [-0.55, 0.18, -2.52], "O66": [-2.03, 1.56, -0.56], "O103": [2.06, -0.52, 1.68], "O58": [1.19, 2.15, -1.17], "O121": [-0.61, 0.58, 2.7], "O51": [-1.12, -2.35, -1.29], "O92": [0.56, 2.58, 1.38], "Zr21": [-0.62, 2.27, -2.12], "O79": [1.25, -2.94, -0.65], "Hf46": [0.29, -1.25, 3.1], "O80": [-3.3, -0.66, -0.33], "Zr31": [-0.65, -3.39, 0.46]}, "PBEsol's initial-state changes of the near atoms' lines, with no hole, eV": {"O98 1s": 0.14, "Zr35 3d": 0.35, "O63 1s": 0.5, "Hf37 4f": -0.04, "Hf26 4f": 0.19, "O59 1s": 0.32, "O66 1s": 0.33, "O103 1s": 0.53, "O58 1s": 0.28, "O121 1s": 0.19, "O51 1s": 0.23, "O92 1s": 0.26, "Zr21 3d": 0.19, "O79 1s": 0.21, "Hf46 4f": 0.18, "O80 1s": 0.2, "Zr31 3d": 0.39}}, {"charge": "+1", "net_spin_moment_mu_B": 1, "hirshfeld_spins_in_dft's_HSE06": {"Hf26": 0.13, "Zr35": 0.3, "Hf37": 0.22}, "Fermi levels at which our DFT code's HSE06 has it lowest of the charges that stayed at the defect, in eV over the valence edge of orthorhombic Hf₀.₅Zr₀.₅O₂ where that layer comes nearest, in a gap of 5.57 eV": [4.0, 4.18], "place": "4.5 Å into the orthorhombic Hf₀.₅Zr₀.₅O₂ from interface 1", "atoms_with_a_hole": [{"atom": "Zr35", "which": "2.2 Å from the defect's centre", "place": "4.0 Å into the orthorhombic Hf₀.₅Zr₀.₅O₂ from interface 1", "bonds_angstrom": {"O103": 2.067, "O92": 2.068, "O71": 2.099, "O58": 2.134, "O119": 2.209, "O63": 2.284}, "iao_charge": 1.42, "Zr 3d shift, eV": {"HSE06": -0.71, "r²SCAN": -0.57, "PBEsol": -0.45}, "parts_of_PBEsol's_shift_eV": {"initial_state": 0.1, "final_state": -0.55}, "change_eV": {"HSE06": -0.75, "r²SCAN": -0.61, "PBEsol": -0.48}, "parts_of_PBEsol's_change_eV": {"initial_state": 0.06, "final_state": -0.54}, "size_check_eV": 0.01}, {"atom": "Hf37", "which": "2.2 Å from the defect's centre", "place": "3.5 Å into the orthorhombic Hf₀.₅Zr₀.₅O₂ from interface 1", "bonds_angstrom": {"O118": 2.077, "O98": 2.086, "O80": 2.1, "O107": 2.129, "O121": 2.155, "O66": 2.188}, "iao_charge": 1.42, "Hf 4f shift, eV": {"HSE06": -0.01, "r²SCAN": -0.01, "PBEsol": 0.07}, "parts_of_PBEsol's_shift_eV": {"initial_state": 0.37, "final_state": -0.3}, "change_eV": {"HSE06": -0.17, "r²SCAN": -0.17, "PBEsol": -0.07}, "parts_of_PBEsol's_change_eV": {"initial_state": 0.25, "final_state": -0.32}, "size_check_eV": 0.01}, {"atom": "O103", "which": "2.8 Å from the defect's centre", "place": "2.9 Å into the orthorhombic Hf₀.₅Zr₀.₅O₂ from interface 1", "bonds_angstrom": {"Hf40": 2.062, "Zr35": 2.067, "Zr44": 2.149, "Hf46": 2.589}, "iao_charge": -0.77, "O 1s shift, eV": {"HSE06": 0.34, "r²SCAN": 0.31, "PBEsol": 0.31}, "parts_of_PBEsol's_shift_eV": {"initial_state": 0.29, "final_state": 0.02}, "change_eV": {"HSE06": 0.23, "r²SCAN": 0.21, "PBEsol": 0.2}, "parts_of_PBEsol's_change_eV": {"initial_state": 0.27, "final_state": -0.07}, "size_check_eV": 0.0}, {"atom": "O63", "which": "2.4 Å from the defect's centre", "place": "5.4 Å into the orthorhombic Hf₀.₅Zr₀.₅O₂ from interface 1", "bonds_angstrom": {"Hf26": 2.059, "Zr24": 2.141, "Zr35": 2.284, "Hf40": 2.363}, "iao_charge": -0.79, "O 1s shift, eV": {"HSE06": 0.41, "r²SCAN": 0.38, "PBEsol": 0.37}, "parts_of_PBEsol's_shift_eV": {"initial_state": 0.46, "final_state": -0.09}, "change_eV": {"HSE06": 0.24, "r²SCAN": 0.23, "PBEsol": 0.21}, "parts_of_PBEsol's_change_eV": {"initial_state": 0.32, "final_state": -0.11}, "size_check_eV": 0.0}], "near_atoms_angstrom": {"Zr35": [1.78, 1.2, 0.57], "Hf37": [-1.98, 0.2, 1.02], "Hf26": [0.62, -1.23, -1.95], "O63": [2.22, -0.55, -0.83], "O59": [-0.57, 0.25, -2.6], "O66": [-2.1, 1.63, -0.64], "O98": [-1.45, -1.75, 1.52], "O121": [-0.58, 0.5, 2.64], "O51": [-1.13, -2.19, -1.22], "O103": [2.13, -0.52, 1.66], "O58": [1.18, 2.21, -1.21], "O92": [0.55, 2.63, 1.41], "Zr21": [-0.65, 2.3, -2.1], "O79": [1.22, -2.89, -0.63], "O80": [-3.3, -0.6, -0.4], "Zr31": [-0.6, -3.35, 0.45], "O117": [0.89, -2.72, 1.92]}, "PBEsol's initial-state changes of the near atoms' lines, with no hole, eV": {"Zr35 3d": 0.06, "Hf37 4f": 0.25, "Hf26 4f": 0.04, "O63 1s": 0.32, "O59 1s": 0.21, "O66 1s": 0.24, "O98 1s": 0.2, "O121 1s": 0.28, "O51 1s": 0.21, "O103 1s": 0.27, "O58 1s": 0.18, "O92 1s": 0.15, "Zr21 3d": 0.08, "O79 1s": 0.19, "O80 1s": 0.13, "Zr31 3d": 0.17, "O117 1s": 0.17}}, {"charge": "0", "net_spin_moment_mu_B": 0, "Fermi levels at which our DFT code's HSE06 has it lowest of the charges that stayed at the defect, in eV over the valence edge of orthorhombic Hf₀.₅Zr₀.₅O₂ where that layer comes nearest, in a gap of 5.57 eV": [4.2, 5.57], "place": "4.5 Å into the orthorhombic Hf₀.₅Zr₀.₅O₂ from interface 1", "atoms_with_a_hole": [{"atom": "Zr35", "which": "2.1 Å from the defect's centre", "place": "4.0 Å into the orthorhombic Hf₀.₅Zr₀.₅O₂ from interface 1", "bonds_angstrom": {"O92": 2.073, "O103": 2.081, "O58": 2.137, "O71": 2.158, "O63": 2.28, "O119": 2.331}, "iao_charge": 1.31, "Zr 3d shift, eV": {"HSE06": -1.14, "r²SCAN": -0.99, "PBEsol": -0.84}, "parts_of_PBEsol's_shift_eV": {"initial_state": -0.2, "final_state": -0.64}, "change_eV": {"HSE06": -1.18, "r²SCAN": -1.03, "PBEsol": -0.87}, "parts_of_PBEsol's_change_eV": {"initial_state": -0.24, "final_state": -0.63}, "size_check_eV": 0.0}, {"atom": "Hf37", "which": "2.1 Å from the defect's centre", "place": "3.6 Å into the orthorhombic Hf₀.₅Zr₀.₅O₂ from interface 1", "bonds_angstrom": {"O98": 2.1, "O80": 2.114, "O107": 2.158, "O121": 2.169, "O66": 2.196, "O118": 2.196}, "iao_charge": 1.34, "Hf 4f shift, eV": {"HSE06": -0.31, "r²SCAN": -0.29, "PBEsol": -0.16}, "parts_of_PBEsol's_shift_eV": {"initial_state": 0.24, "final_state": -0.4}, "change_eV": {"HSE06": -0.47, "r²SCAN": -0.45, "PBEsol": -0.31}, "parts_of_PBEsol's_change_eV": {"initial_state": 0.12, "final_state": -0.43}, "size_check_eV": 0.0}, {"atom": "O103", "which": "2.8 Å from the defect's centre", "place": "2.9 Å into the orthorhombic Hf₀.₅Zr₀.₅O₂ from interface 1", "bonds_angstrom": {"Hf40": 2.054, "Zr35": 2.081, "Zr44": 2.125, "Hf46": 2.588}, "iao_charge": -0.77, "O 1s shift, eV": {"HSE06": 0.1, "r²SCAN": 0.09, "PBEsol": 0.12}, "parts_of_PBEsol's_shift_eV": {"initial_state": 0.1, "final_state": 0.02}, "change_eV": {"HSE06": -0.02, "r²SCAN": -0.01, "PBEsol": 0.01}, "parts_of_PBEsol's_change_eV": {"initial_state": 0.07, "final_state": -0.06}, "size_check_eV": 0.0}, {"atom": "O63", "which": "2.5 Å from the defect's centre", "place": "5.4 Å into the orthorhombic Hf₀.₅Zr₀.₅O₂ from interface 1", "bonds_angstrom": {"Hf26": 2.067, "Zr24": 2.103, "Zr35": 2.28, "Hf40": 2.318}, "iao_charge": -0.77, "O 1s shift, eV": {"HSE06": 0.18, "r²SCAN": 0.18, "PBEsol": 0.2}, "parts_of_PBEsol's_shift_eV": {"initial_state": 0.27, "final_state": -0.07}, "change_eV": {"HSE06": 0.01, "r²SCAN": 0.02, "PBEsol": 0.04}, "parts_of_PBEsol's_change_eV": {"initial_state": 0.13, "final_state": -0.09}, "size_check_eV": -0.01}], "near_atoms_angstrom": {"Hf37": [-1.86, 0.19, 0.93], "Zr35": [1.7, 1.14, 0.53], "Hf26": [0.59, -1.17, -1.85], "O63": [2.29, -0.59, -0.83], "O59": [-0.6, 0.24, -2.64], "O121": [-0.59, 0.48, 2.67], "O103": [2.15, -0.53, 1.68], "O98": [-1.5, -1.79, 1.53], "O66": [-2.16, 1.65, -0.68], "O58": [1.19, 2.23, -1.24], "O51": [-1.14, -2.25, -1.25], "O92": [0.54, 2.62, 1.4], "Zr21": [-0.65, 2.27, -2.07], "O79": [1.22, -2.9, -0.61], "O80": [-3.27, -0.6, -0.43], "Zr31": [-0.59, -3.34, 0.45], "O117": [0.9, -2.72, 1.93]}, "PBEsol's initial-state changes of the near atoms' lines, with no hole, eV": {"Hf37 4f": 0.12, "Zr35 3d": -0.24, "Hf26 4f": -0.13, "O63 1s": 0.13, "O59 1s": 0.12, "O121 1s": 0.11, "O103 1s": 0.07, "O98 1s": 0.04, "O66 1s": 0.1, "O58 1s": 0.08, "O51 1s": 0.06, "O92 1s": 0.03, "Zr21 3d": -0.09, "O79 1s": 0.01, "O80 1s": -0.01, "Zr31 3d": -0.03, "O117 1s": 0.02}}], "agreement_of_the_functionals_on_the_changes": {"margin": 0.1, "all methods": {"on_each_atom's_sign": {"agree": 8, "disagree": 0, "too_close_to_tell": 4}, "on_each_pair's_order": {"agree": 58, "disagree": 0, "too_close_to_tell": 8}}, "r²SCAN against HSE06": {"on_each_atom's_sign": {"agree": 9, "disagree": 0, "too_close_to_tell": 3}, "on_each_pair's_order": {"agree": 60, "disagree": 0, "too_close_to_tell": 6}, "mean_difference": 0.0142, "mean_absolute_difference_as_percent_of_the_mean_size": 10.7, "mean_absolute_difference_in_changes_between_atoms_as_percent_of_their_mean_size": 10.9}, "PBEsol against HSE06": {"on_each_atom's_sign": {"agree": 8, "disagree": 0, "too_close_to_tell": 4}, "on_each_pair's_order": {"agree": 59, "disagree": 0, "too_close_to_tell": 7}, "mean_difference": 0.0467, "mean_absolute_difference_as_percent_of_the_mean_size": 27.1, "mean_absolute_difference_in_changes_between_atoms_as_percent_of_their_mean_size": 25.6}}, "median minutes for one hole on 32 CPUs, with each functional starting from the last one's orbitals": {"PBEsol": 6.7, "r²SCAN": 7.6, "HSE06": 44.1}, "run_times": ["single points of the ground state in VASP, in PBEsol, then r²SCAN, then HSE06, 4 runs (260 to 261 atoms): 4,931 to 19,078 s each on 32 vCPUs (AMD EPYC, Intel Xeon).", "single points with a core hole in VASP, in PBEsol, then r²SCAN, then HSE06, 28 runs (260 to 261 atoms): 2,379 to 7,908 s each on 32 vCPUs (AMD EPYC, Intel Xeon).", "single points with a core hole in VASP, in PBEsol, then r²SCAN, 3 runs (260 atoms): 556 to 3,145 s each on 32 vCPUs (AMD EPYC, Intel Xeon)."]}